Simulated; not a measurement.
{"formula": "CaLaAl3O7", "space_group": "P2_1", "property": "surface energy and band edges", "of": {"face": "(0 0 1)", "termination": "O, with LaAlO at 0.23 Å beneath it as cut"}, "method": {"name": "r²SCAN on a slab, with HSE06 for the band edges that are marked so", "program": "dft", "known_error": "In our tests on ten faces, ionisation energies were on average 0.4 eV off in HSE06 and 0.8 in r²SCAN, and up to 1.1 and 1.7 too low (MgO), and seven faces' affinities 0.3 and 0.4 eV off on average, and up to 0.9 and 1.2; the surface energy is untested."}, "notes": ["The band edges are the crystal's own, and leave out the face's states in the gap.", "The cut breaks 14.9 La–O (2.46 to 2.77 Å) and 5.0 Al–O (1.78 Å) bonds per nm², for the two new faces together.", "The slab is bare and stoichiometric. A learned potential (PET-OMat) chose its cut and starting positions, from which r²SCAN relaxed it, with its middle held. A reconstruction may have been missed.", "The remaining notes are on the crystal's structure and ground state.", "The gap in r²SCAN is typically 20 to 30% too narrow, by our tests."], "values": {"surface_energy_J_per_m2": 1.46, "ionisation_energy_eV": 7.13, "electron_affinity_eV": 2.12, "ionisation_energy_hse06_eV": 7.89, "electron_affinity_hse06_eV": 1.88, "gap_at_face_eV": 3.98, "filled_surface_states_above_valence_top_eV": 1.03, "tensile_surface_stress_averaged_over_directions_N_per_m": -0.2, "outer_atoms_move_out_from_slab_middle_A": {"O": -0.23}}, "structure": {"cell": {"a": 5.158, "b": 7.807, "c": 7.796, "beta": 90.33}, "sites": [["Ca", "2a", 0.0209, 0, 0.4196], ["La", "2a", 0.0043, 0.6762, 0.0959], ["Al", "2a", 0.4636, 0.194, 0.5991], ["Al", "2a", 0.4579, 0.4813, 0.8853], ["Al", "2a", 0.5007, 0.8364, 0.757], ["O", "2a", 0.2064, 0.9734, 0.1057], ["O", "2a", 0.2004, 0.6922, 0.3877], ["O", "2a", 0.3109, 1.0043, 0.6728], ["O", "2a", 0.298, 0.4148, 0.0762], ["O", "2a", 0.3174, 0.233, 0.4002], ["O", "2a", 0.3061, 0.6799, 0.8534], ["O", "2a", 0.3183, 0.3487, 0.7311]], "relaxed_in": "r²SCAN", "starting_structure": "a calculated one from the Materials Project", "slab": {"atoms": 72, "thickness_A": 23.4, "surface_cell": {"a": 5.16, "b": 7.81, "gamma": 90.0}}}, "ground_state": {"method": "r²SCAN", "program": "dft", "energy_above_hull_meV_per_atom": 10, "magnetic_order": "none"}, "run_times": {"this_property": ["The learned potential PET-OMat, first guess at the structure, which DFT may not use (24 atoms): 9 s on 4 vCPUs (Intel Xeon).", "The learned potential PET-OMat, screening and relaxations of candidate slabs, 4 runs (at most 128 atoms): from 84 s (1 face) to 10 min (14 faces) on 16 vCPUs, summing to 21 min.", "r²SCAN relaxation in a fixed cell, 2 runs (cell with vacuum): 70 s (48 atoms, 9 k-points, 6 steps) and 2.6 min (72 atoms, 6 k-points, 5 steps) on 4 vCPUs (Intel Xeon 6975P-C).", "r²SCAN relaxation in a fixed cell, 6 runs (cell with vacuum): from 24 s (48 atoms, 12 k-points, 6 steps) to 90 s (120 atoms, 6 k-points, 6 steps) on 16 vCPUs, summing to 4.3 min.", "r²SCAN single point, 9 runs: from 18 s (24 atoms, 54 k-points) to 2.7 min (72 atoms, 9 k-points, cell with vacuum) on 4 vCPUs, summing to 6.6 min.", "r²SCAN single point, 12 runs: from 15 s (48 atoms, 12 k-points, cell with vacuum) to 4.0 min (72 atoms, 77 k-points, cell with vacuum) on 16 vCPUs, summing to 11 min.", "r²SCAN single point with band energies, 4 runs (cell with vacuum): from 50 s (72 atoms, 9 k-points, bands at 16 k-points) to 93 s (120 atoms, 9 k-points, bands at 14 k-points) on 16 vCPUs (AMD EPYC), summing to 4.2 min.", "r²SCAN single point with band energies, 2 runs (24 atoms, bands at 1 k-point): 11 s (16 k-points) and 14 s (24 k-points) on 4 vCPUs (AMD EPYC).", "HSE06 single point, 5 runs: from 17 s (24 atoms, 16 k-points) to 90 s (72 atoms, 4 k-points, cell with vacuum) on 16 vCPUs (AMD EPYC), summing to 4.2 min.", "Together these used 13 vCPU-hours.", "These runs were for 6 cuts of its faces together."]}}